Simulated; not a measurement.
{"formula": "InAlSe3", "space_group": "Cmc2_1", "property": "dielectric response", "method": {"name": "r²SCAN perturbation theory for the field, and r²SCAN+rVV10 finite displacements for the vibrations, at 0 K", "program": "dft", "known_error": "In our tests against measurements, in r²SCAN, electronic permittivities of main-group and closed-shell compounds were typically 4% too high (65 crystals), and static ones under 20 were 4% off (85, mostly measured at room temperature)."}, "notes": ["The indices and the reflectance, at normal incidence, hold well below the gap and above the vibrations, and the polarisability is by Clausius and Mossotti's relation. A single permittivity is a mean over directions, and the single index and the reflectance follow from the mean electronic permittivity. The principal indices are listed lowest first, and the birefringence is their spread.", "Tensors have x along a and y in the plane of a and b, and a Born tensor is that of the atom at its site's listed position, with a row for each direction of the field. An element's sites are numbered in the structure's order.", "The listed frequencies are harmonic, at Γ and transverse, with each degenerate set given once. Stability away from Γ wasn't calculated.", "The static permittivity is for a cell that keeps its shape, so it leaves out any part from a piezoelectric strain.", "The remaining notes are on the crystal's structure and ground state.", "The gap in r²SCAN+rVV10 is typically 20 to 30% too narrow, by our tests."], "structure": {"cell": {"a": 3.927, "b": 20.327, "c": 6.438}, "sites": [["In", "4a", 0, 0.1652, 0], ["Al", "4a", 0, 0.3828, 0.0633], ["Se", "4a", 0, 0.0638, 0.7053], ["Se", "4a", 0, 0.2784, 0.2465], ["Se", "4a", 0, 0.3973, 0.6995]], "relaxed_in": "r²SCAN+rVV10", "starting_structure": "a calculated one from the Alexandria database"}, "values": {"static_permittivity": 11.4, "electronic_permittivity": 6.73, "ionic_permittivity": 4.65, "refractive_index": 2.59, "principal_refractive_indices": [2.402, 2.679, 2.69], "birefringence": 0.288, "reflectance_below_the_gap": 0.197, "electronic_polarisability_Å3_per_formula_unit": 20.1, "static_permittivity_tensor": [[12.4, 0, 0], [0, 7.56, 0], [0, 0, 14.1]], "electronic_permittivity_tensor": [[7.18, 0, 0], [0, 5.77, 0], [0, 0, 7.23]], "born_charges_e": [{"site": "In", "mean": 3.46, "tensor": [[3.95, 0, 0], [0, 2.64, 0.39], [0, 0.49, 3.79]]}, {"site": "Al", "mean": 2.38, "tensor": [[2.65, 0, 0], [0, 1.38, -0.07], [0, -0.66, 3.12]]}, {"site": "Se1", "mean": -1.8, "tensor": [[-2.58, 0, 0], [0, -1.0, -0.22], [0, -0.36, -1.81]]}, {"site": "Se2", "mean": -2.12, "tensor": [[-2.0, 0, 0], [0, -2.08, -0.25], [0, -0.24, -2.29]]}, {"site": "Se3", "mean": -1.92, "tensor": [[-2.03, 0, 0], [0, -0.93, -0.45], [0, -0.14, -2.8]]}], "infrared_active_frequencies_cm-1": [46, 64, 81, 87, 88, 90, 107, 116, 120, 139, 155, 173, 176, 186, 186, 210, 212, 311, 340, 351, 388, 399], "permittivity_that_each_adds": [0.0, 0.0, 0.11, 0.09, 0.14, 0.55, 0.38, 0.33, 0.06, 0.15, 0.74, 0.04, 0.77, 0.12, 0.03, 0.09, 0.08, 0.46, 0.14, 0.0, 0.37, 0.0], "other_optical_frequencies_cm-1": [34, 82, 110, 177, 311], "highest_polar_longitudinal_frequency_cm-1": 420}, "ground_state": {"method": "r²SCAN+rVV10", "program": "dft", "energy_above_hull_meV_per_atom": 8, "magnetic_order": "none"}, "notes_on_the_results": {"notes": ["Light that passes straight through the layers has indices of 2.679 and 2.690, which differ by 0.010.", "For a field straight across the layers the static permittivity is 7.56. Of the 4.65 that the ions add to the mean permittivity, 0.77 comes from the vibration at 176 cm⁻¹ (kinetic energy 60% Se and 39% In), 0.74 from that at 155 cm⁻¹ (67% Se and 31% In) and 0.55 from that at 90 cm⁻¹ (72% Se and 24% In). The lowest vibration that adds 0.1 or more is at 81 cm⁻¹ (56% In and 43% Se), and adds 0.11. The polar vibrations' mean frequency, weighted by what each adds and taken over inverse squares, is 135 cm⁻¹.", "The lowest optical vibration's kinetic energy is 50% Se and 45% In, and the highest one's 85% Al and 13% Se.", "The remaining notes are on the crystal's structure and ground state.", "The crystal lies 8 meV per atom above another structure of this formula, one from the Materials Project in space group P6_1."]}, "run_times": {"this_property": ["r²SCAN+rVV10 finite-difference Γ-point phonons with their ground state (10 atoms, 60 k-points): 48 s on 16 vCPUs (AMD EPYC).", "r²SCAN DFPT permittivity and Born charges with their ground state (10 atoms, 60 k-points, further k-points of its own for the field's response): 41 s on 16 vCPUs (AMD EPYC).", "Together these used 24 vCPU-minutes."]}}